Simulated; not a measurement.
{"formula": "CuCm2(SO4)2(TeO3)2", "space_group": "P-1", "property": "electric field gradients and quadrupole couplings", "method": {"name": "r²SCAN+U (U = 3 eV on Cu)", "program": "dft", "known_error": "In our tests on 74 crystals, none a known magnet or with a U, 83 quadrupole couplings lay typically 10% from the measured ones, but small ones can be far off, and in four salts with nearly degenerate d orbitals Fe's Mössbauer splittings were mostly 1.6 to 3 times too large."}, "notes": ["The gradients are for atoms at rest. Vzz is the tensor's principal value of largest size. A coupling is the size of eQVzz/h, for the isotope's tabulated quadrupole moment Q (Stone, IAEA, INDC(NDS)-0833, 2021). A site's number counts its element's sites in the structure's order.", "Spin–orbit coupling is left out, which can move the gradients at and beside Cm and Te. In our tests it moved some heavy elements' by next to nothing, and Bi's in Bi₂Se₃ by over half.", "The gradients are those of the magnetic state, whose order, uneven filling of the orbitals or slight distortion can give a site a gradient or an asymmetry that the structure's symmetry forbids. Where it makes a site's atoms differ, the largest is given. An NQR line leaves out the hyperfine field of that order, which would split it.", "The remaining notes are on the crystal's structure and ground state.", "Nearly all the compounds of Cm from which the hull is built are copies of like elements' compounds, so a missing competing phase is likelier than usual.", "In our tests on ten oxides and oxychlorides of divalent Cu, the gap in r²SCAN with a U missed measured ones by 0.4 eV on average, and was from 1.0 too narrow to 0.4 too wide.", "With spin–orbit coupling a gap in r²SCAN+U is usually too narrow, so it needn't be nearer the real one than the gap without.", "r²SCAN+U can choose the wrong magnetic order, or give one to a crystal that really has none."], "caution": "Some of these results are doubtful; see the notes after them.", "values": {"sites": {"Cu": {"Vzz_1e21_V_per_m2": -18.1, "asymmetry": 0.31, "Vzz_axis": "at 88° to its shortest bond (to O)", "isotope": "63Cu", "quadrupole_coupling_size_MHz": 96.4, "highest_NQR_line_MHz": 49.0}, "Cm": {"Vzz_1e21_V_per_m2": null}, "Te": {"Vzz_1e21_V_per_m2": -48.6, "asymmetry": 0.18}, "S": {"Vzz_1e21_V_per_m2": 1.95, "asymmetry": 0.96, "isotope": "33S", "quadrupole_coupling_size_MHz": 3.28, "highest_NQR_line_MHz": 1.88}, "O1": {"Vzz_1e21_V_per_m2": 13.0, "asymmetry": 0.07, "isotope": "17O", "quadrupole_coupling_size_MHz": 8.07, "highest_NQR_line_MHz": 2.42}, "O2": {"Vzz_1e21_V_per_m2": 12.7, "asymmetry": 0.22, "isotope": "17O", "quadrupole_coupling_size_MHz": 7.86, "highest_NQR_line_MHz": 2.34}, "O3": {"Vzz_1e21_V_per_m2": 13.1, "asymmetry": 0.17, "isotope": "17O", "quadrupole_coupling_size_MHz": 8.12, "highest_NQR_line_MHz": 2.42}, "O4": {"Vzz_1e21_V_per_m2": 9.59, "asymmetry": 0.41, "isotope": "17O", "quadrupole_coupling_size_MHz": 5.93, "highest_NQR_line_MHz": 1.73}, "O5": {"Vzz_1e21_V_per_m2": 10.2, "asymmetry": 0.07, "isotope": "17O", "quadrupole_coupling_size_MHz": 6.3, "highest_NQR_line_MHz": 1.89}, "O6": {"Vzz_1e21_V_per_m2": 9.74, "asymmetry": 0.76, "isotope": "17O", "quadrupole_coupling_size_MHz": 6.03, "highest_NQR_line_MHz": 1.66}, "O7": {"Vzz_1e21_V_per_m2": 13.5, "asymmetry": 0.09, "isotope": "17O", "quadrupole_coupling_size_MHz": 8.34, "highest_NQR_line_MHz": 2.5}}}, "structure": {"cell": {"a": 5.224, "b": 7.993, "c": 8.291, "alpha": 62.1, "beta": 74.19, "gamma": 85.37}, "sites": [["Cu", "1a", 0, 0, 0], ["Cm", "2i", 0.0697, 0.2498, 0.5196], ["Te", "2i", 0.4915, 0.732, 0.1485], ["S", "2i", 0.2546, 0.745, 0.7558], ["O", "2i", 0.1345, 0.7483, 0.9352], ["O", "2i", 0.1493, 0.5834, 0.7474], ["O", "2i", 0.1832, 0.9171, 0.5957], ["O", "2i", 0.2545, 0.9278, 0.1514], ["O", "2i", 0.263, 0.5629, 0.3834], ["O", "2i", 0.2711, 0.1859, 0.7638], ["O", "2i", 0.4535, 0.2616, 0.276]], "relaxed_in": "r²SCAN+U (U = 3 eV on Cu)", "starting_structure": "a guess, made by putting other elements into another crystal's structure, with its cell estimated from like compounds, by learned potentials and a fit to DFT's volumes"}, "ground_state": {"method": "r²SCAN+U", "program": "dft", "energy_above_hull_meV_per_atom": 0, "magnetic_order": "antiferromagnetic"}, "notes_on_the_results": {"notes": ["In 10²¹ V/m², Vzz comes out as +14.9 (asymmetry 0.74) at Cm. That isn't given as a value, since the f shell may be partly filled, and this calculation can't be relied on for which of its orbitals are filled.", "By Löwdin's projections, Cu's d orbitals hold 9.26 electrons, and dxy + dx²−y² − (dxz + dyz)/2 − dz² is −0.66, with z along the axis of Vzz. These counts move charge from anions to cations, so they compare only between sites with like neighbours, and to about 0.03 electron. A positive imbalance makes Vzz more positive, but uneven p orbitals, which aren't counted, often outweigh it.", "Where the asymmetry is near 1, Vzz's sign and axis say little.", "The remaining notes are on the crystal's structure and ground state.", "The electrons with a U may settle in several states, and this is the lowest that a search found in this cell.", "The ground state's band edges weren't searched for again with spin–orbit coupling, so its gap with that may be too wide."]}, "run_times": {"this_property": ["r²SCAN+U single point with electric field gradients (42 atoms, 80 k-points, spin-polarised): 75 s on 16 vCPUs (AMD EPYC).", "r²SCAN+U single point (42 atoms, 80 k-points, spin-polarised): 88 s on 16 vCPUs (AMD EPYC).", "Together these used 43 vCPU-minutes."]}}